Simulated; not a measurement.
{"formula": "Ru2Rh9Pt", "space_group": "P4/mmm", "property": "optical response and colour of a metal", "method": {"name": "r²SCAN", "program": "dft", "known_error": "In our tests on 21 metals, its reflectance near 633 nm missed the measured one by 4 percentage points in the median, but by 19 to 28 in copper, TiN and AuAl₂, and in an earlier test by 38 in VN."}, "notes": ["The spectrum is that of independent particles, without local fields or spin–orbit coupling. The free electrons' damping isn't calculated, but taken as 0.1 eV. The transitions between bands are smeared by 0.1 eV, and their lifetimes, which would smooth peaks and dips, are left out.", "A reflectance is a flat surface's at normal incidence, and the colour is that of its mirror reflection in daylight. They and ε are means over polarisations. The film is free-standing and has that mean ε, and the sunlight is AM1.5G. The sphere is far smaller than the wavelength, and a value for a range is a mean over photon energy. The dip is the lowest clear local minimum from 390 to 750 nm, and its place is only rough.", "The lowest plasmon is taken as the first energy at which ε₁ rises through zero with an ε₂ under 2, or under 5 if that zero is sharp. The strongest peak of energy loss can lie far higher. Over 8 eV ε₁ often grazes zero, so the plasmon can be many eV wide, and another zero could have counted. Its energy hasn't been tested against measurement."], "values": {"unscreened_plasma_energy_of_free_electrons_eV": 7.04, "least_unscreened_plasma_energy_over_polarisations_eV": 5.66, "polarisation_of_plasmon_and_onset": "across c", "lowest_plasmon_eV": 9.16, "interband_onset_eV": null, "reflectance_percent": {"450 nm": 77, "550 nm": 81, "633 nm": 82, "650 nm": 81}, "permittivity_at_633_nm": {"ε1": -38, "ε2": 36}, "dip_in_reflectance": {"wavelength_nm": 390, "reflectance_percent": 75}, "interband_ε2": {"0.5 eV": 270, "0.75 eV": 115, "1 eV": 74, "1.25 eV": 60, "1.5 eV": 50, "2 eV": 34, "3 eV": 17, "5 eV": 4.0}, "plasmonic_quality_−ε1/ε2_at_633_nm": 1.0, "colour_CIELAB": {"L*": 92, "a*": 0, "b*": 3, "C*": 3}, "sunlight_absorbed_by_an_opaque_piece_percent": 17, "daylight_through_a_10_nm_film_percent": 9, "width_of_hyperbolic_range_eV": 0.0, "absorption_of_a_small_sphere_in_water_um2_per_um3": {"400 to 700 nm": 6.1, "700 to 1350 nm": 1.4}, "mean_interband_ε2_from_800_to_2500_nm": 95}, "structure": {"cell": {"a": 3.803, "c": 11.456}, "sites": [["Ru", "2g", 0, 0, 0.331], ["Rh", "1c", 0.5, 0.5, 0], ["Rh", "2e", 0, 0.5, 0.5], ["Rh", "2h", 0.5, 0.5, 0.336], ["Rh", "4i", 0, 0.5, 0.1718], ["Pt", "1a", 0, 0, 0]], "relaxed_in": "r²SCAN", "starting_structure": "a calculated one from the Alexandria database"}, "ground_state": {"method": "r²SCAN", "program": "dft", "energy_above_hull_meV_per_atom": 14, "magnetic_order": "none"}, "notes_on_the_results": {"notes": ["The free electrons' plasma energy is 7.04 eV (7.6 across c and 5.7 along c). The plasmon is given for light polarised across c, where the crystal conducts best. With the transitions between bands, the lowest plasmon lies at 9.16 eV, where that polarisation's ε₁ rises through zero and ε₂, with the free electrons' part, is 1.4.", "For light polarised across c, the ε₂ of the transitions between bands is already over 1 at 0.3 eV, the lowest energy that is looked at, so no onset is given. A clear window, in which it stays under 1 just above the plasmon, is looked for only where the plasmon lies under 5 eV.", "The absorption of a small sphere of it in water has no strong, clear peak between 0.5 and 5 eV, but rises to 75 μm² per μm³ by 5 eV. The sphere's plasmon needs ε₁ near −3.5 and a small ε₂."]}, "run_times": {"this_property": ["r²SCAN single point with independent-particle optics (12 atoms, 384 k-points, 192-point k-mesh for the optics, 219 bands, k·p interpolation between the k-points): 3.0 min on 4 vCPUs (Intel Xeon)."]}}